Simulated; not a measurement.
{"formula": "CaSbF5", "space_group": "C2/c", "property": "refractive index and optical absorption", "method": {"name": "r²SCAN by independent particles, moved to HSE06's gap, without excitons, local fields, phonons or spin–orbit coupling", "program": "dft", "known_error": "In our tests on 54 crystals with direct gaps over 1.2 eV, it missed the refractive index measured below the gap by 3% on average, while Abbe numbers were about a quarter too high, and absorption near the edge was often only half the measured."}, "notes": ["If p, d or f levels of Sb form a band edge, spin–orbit coupling mixes them, which can brighten a weak or forbidden transition, though not one that parity forbids, and can shrink the spread between polarisations.", "The onsets rest on HSE06's gap, which is too narrow in such halides, and leave out excitons, which lower a real edge and so take back part of that error. In our tests on five, that gap lay from 1.5 eV under the measured edge of absorption to 0.3 above it.", "The remaining notes are on the crystal's structure and ground state.", "The gap of a halide in r²SCAN is typically 25 to 35% too narrow, by our tests."], "structure": {"cell": {"a": 9.031, "b": 7.194, "c": 8.347, "beta": 112.05}, "sites": [["Ca", "4a", 0, 0, 0], ["Sb", "4e", 0, 0.4989, 0.25], ["F", "4e", 0, 0.0827, 0.25], ["F", "8f", 0.0348, 0.3127, 0.5942], ["F", "8f", 0.2348, 0.4404, 0.8953]], "relaxed_in": "r²SCAN", "starting_structure": "a calculated one from the Alexandria database"}, "values": {"refractive_index_at_long_wavelengths": 1.51, "electronic_permittivity": 2.29, "refractive_index_at_589_nm": 1.53, "refractive_index_at_589_nm_by_polarisation": {"along b": 1.49, "along a": 1.54, "perpendicular to the ab plane": 1.55}, "birefringence_at_long_wavelengths": 0.057, "birefringence_at_589_nm": 0.063, "abbe_number": 43, "onset_of_direct_absorption_at_1_per_μm_eV": 5.84, "onset_above_band_gap_eV": 0.0, "onset_of_direct_absorption_at_10_per_μm_eV": 5.94, "direct_absorption_at_589_nm_per_μm": 0, "efficiency_of_an_ideal_solar_cell_0.5_μm_thick_by_direct_absorption_percent": 0.0}, "ground_state": {"method": "r²SCAN", "program": "dft", "energy_above_hull_meV_per_atom": 80, "magnetic_order": "none"}, "notes_on_the_results": {"notes": ["Every transition is moved up by 0.95 eV, which makes the least direct gap 5.83 eV, as in HSE06. That is also its band gap.", "The transition across r²SCAN's least direct gap, at Γ, is weak: its Kane energy 2|p|²/m is 0.96 eV, as a mean over polarisations. The first transition at that point whose mean Kane energy is 1 eV or more lies 2.06 eV higher.", "Some polarisation reaches 1 per μm at 5.83 eV, and at 6.15 eV all of them do, a spread of 0.32 eV. The first polarisation lies along c and the last at 34° from a, 77° apart.", "Up to 13 eV, the mean ε₂, smoothed by 0.1 eV, has peaks of 1.5 at 6.2 eV, 2.9 at 8.2 eV, 1.9 at 9.7 eV and 2.1 at 11.5 eV.", "The remaining notes are on the crystal's structure and ground state.", "Another structure of this formula, one from the Materials Project in space group Cmcm, lies 69 meV per atom below the crystal."]}, "run_times": {"this_property": ["HSE06 single point with band energies (14 atoms, 30 k-points, bands at 5 k-points): 18 s on 16 vCPUs (AMD EPYC).", "r²SCAN single point with independent-particle optics (14 atoms, 75 k-points, 121 bands, k·p interpolation between the k-points): 35 s on 4 vCPUs (AMD EPYC).", "r²SCAN single point with independent-particle optics (14 atoms, 75 k-points, 1 k-point for the optics, 41 empty bands): 13 s on 4 vCPUs (AMD EPYC).", "Together these used 8.0 vCPU-minutes."]}}